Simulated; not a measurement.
{"formula": "Hf3Ge2P", "space_group": "Immm", "property": "relaxed structure and formation energy", "method": {"name": "r²SCAN", "program": "dft", "known_error": "On alloys and other crystals with few anions or none in our tests, it missed measured formation enthalpies by 0.05 eV per atom and volumes by 1.5% on average. Its competing phases and elements may have used any of our builds. Put on one zero, their energies agreed within 0.13 meV per atom in nine of ten, but about one magnetic run in fifty ended in another state."}, "notes": ["A learned potential took the relaxation's first steps, and DFT finished it. No distortion of lower symmetry was looked for, except any that an order of spins or orbitals brings, so the crystal may be unstable against one.", "The values with spin–orbit coupling rest on a further run, with no atom moved. All the others leave it out.", "The hull is built from a list of measured and predicted phases of these elements, in the same method. Most of those were relaxed by a learned potential and then loosely by DFT, which in a few left the potential's cell as it was.", "In our tests the cohesive energies of 22 transition metals missed by 0.4 eV per atom on average, and a compound carries its elements' errors in proportion.", "The states at the Fermi level are averaged over about 0.1 eV.", "A label such as Hf1 counts that element's sites, in the structure's order.", "The formation energy is relative to hcp Hf, diamond Ge and black P (measured enthalpies usually start from red P or else from white P, which lies higher).", "Our list of phases has no other structure of this formula, so none was compared."], "values": {"formation_energy_eV_per_atom": -0.924, "energy_above_hull_meV_per_atom": 16, "cohesive_energy_eV_per_atom": 5.96, "band_gap_eV": 0.0, "states_at_fermi_level_per_eV_per_atom": 0.33, "unenhanced_sommerfeld_coefficient_mJ_per_K2_per_mol_of_atoms": 0.78, "density_g_per_cm3": 10.28, "volume_Å3_per_atom": 19.16, "magnetic_order": "none", "formation_energy_with_spin_orbit_eV_per_atom": -0.922, "band_gap_with_spin_orbit_eV": 0.0, "states_at_fermi_level_with_spin_orbit_per_eV_per_atom": 0.34, "dimensions_of_bonding": 3, "is_polar": false, "nearest_neighbours_Å": {"Hf–P": 2.63, "Hf–Ge": 2.68}, "neighbours": {"Hf1": "2 P at 2.68 Å and 4 Ge at 2.69 Å", "Hf2": "2 P at 2.63 Å, 4 Ge (2 at 2.68 and 2 at 2.71 Å) and 12 Hf at 3.65 to 3.86 Å", "Ge": "6 Hf (2 at 2.68, 2 at 2.69 and 2 at 2.71 Å) [octahedron]", "P": "6 Hf (4 at 2.63 and 2 at 2.68 Å) [PHf₆ octahedron]"}, "shortest_distances_of_other_pairs_Å": {"Ge–Ge": 3.76}, "lowest_mixture_of_other_formulas": [{"formula": "Hf5Ge4", "space_group": "Pnma", "share_of_atoms": 0.5, "formation_energy_eV_per_atom": -0.763, "structure_is_from": "the Materials Project"}, {"formula": "HfP", "space_group": "P6_3/mmc", "share_of_atoms": 0.333, "formation_energy_eV_per_atom": -1.437, "structure_is_from": "the Materials Project"}, {"formula": "HfGe2", "space_group": "Cmcm", "share_of_atoms": 0.167, "formation_energy_eV_per_atom": -0.479, "structure_is_from": "the Materials Project"}], "energy_above_that_mixture_meV_per_atom": 16}, "structure": {"cell": {"a": 3.78, "b": 5.351, "c": 11.367}, "sites": [["Hf", "2a", 0, 0, 0], ["Hf", "4i", 0, 0, 0.3394], ["Ge", "4j", 0.5, 0, 0.1685], ["P", "2d", 0.5, 0, 0.5]], "relaxed_in": "r²SCAN", "before_relaxation": {"source": "a calculated one from the Alexandria database", "space_group": "Immm", "cell": {"a": 3.788, "b": 5.362, "c": 11.42}, "sites": [["Hf", "2a", 0, 0, 0], ["Hf", "4i", 0, 0, 0.3413], ["Ge", "4j", 0.5, 0, 0.1691], ["P", "2d", 0.5, 0, 0.5]]}}, "notes_on_the_results": {"notes": ["No lower state came from starting with parallel spins."]}, "run_times": {"relaxation_and_ground_state": ["The learned potential PET-MAD, first guess at the structure, which DFT may not use (6 atoms): 11 s on 4 vCPUs (AMD EPYC).", "r²SCAN single point, 5 runs (6 atoms): from 7 s (243 k-points, light settings) to 18 s (960 k-points) on 4 vCPUs (AMD EPYC), summing to 58 s.", "r²SCAN relaxation (6 atoms, 320 k-points, 5 steps): 20 s on 4 vCPUs (AMD EPYC).", "r²SCAN relaxation (6 atoms, 960 k-points, 4 steps): 13 s on 16 vCPUs (AMD EPYC).", "r²SCAN single point with band energies (6 atoms, 432 k-points, bands at 307 k-points): 11 s on 16 vCPUs (AMD EPYC).", "r²SCAN single point with density of states (6 atoms, 243 k-points, 1,944-point k-mesh for the density of states): 17 s on 4 vCPUs (AMD EPYC).", "r²SCAN+SOC single point with density of states (6 atoms, 243 k-points, 1,944-point k-mesh for the density of states): 27 s on 16 vCPUs (AMD EPYC).", "Together these used 21 vCPU-minutes."]}}